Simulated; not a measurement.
{"fragment": "MoO2Cl2", "formula": "MoO2Cl2", "covered_by": "Si*, 12 in the cell, or 8.9 a nm²", "face": "Mo₃Si(110)", "about": "Part of a network of reactions for the thermal atomic layer deposition of Mo3Si on itself. The slab was cut from the crystal at rev-vdW-DF2's lattice (a = 4.891 Å), and is 6.7 Å thick, with its lowest 44% of atoms held and Si outermost. In rev-vdW-DF2 it had the lowest surface energy of 15 endings of 5 low-index faces that aren't polar, each in its smallest cell, at chemical potentials midway between those of the film's equilibria with its two neighbouring solids. In rev-vdW-DF2's tests of this slab with Cl, CO and an adatom, a finer k-mesh than the energies' moved an energy of adsorption by up to 0.008 eV (0.5%), a wider cell (where the site was the same) by 0.005 eV (0.3%), and more held layers by 0.05 eV (3.1%), where the percentages are of those energies' mean size.", "method": "Plane-wave PAW DFT in our DFT code. rev-vdW-DF2 made the structures and vibrations, from starts that learned potentials proposed, and r²SCAN+rVV10, optB88-vdW and RPBE are single points on those structures. optB88-vdW is close kin to rev-vdW-DF2, so their agreement shows little. RPBE has no dispersion, so it binds large fragments too weakly, to the slab and to each other. A star marks what is adsorbed. Energies are electronic, with no zero-point energy unless they say so. PET-MAD ran with D3 dispersion. The slab is Mo48Si24, with its lowest 32 atoms held, in a cell of 1.35 nm² by 25 Å, with a dipole correction. Its k-mesh is 2×2 shifted for structures and 3×3 shifted for energies, which are extrapolated from a Gaussian smearing of 0.2 eV. Each energy had a search for lower electronic states. rev-vdW-DF2's also tested for a magnet, and the other methods have spin only where it found one. In a bond or a structure the slab's atoms are marked (s) and the layer's (l), and z is from the slab's highest atom under the layer alone. Atoms count as bonded within 1.22 times the sum of their covalent radii plus 0.1 Å, and hollows of different stacking aren't told apart. Wavenumbers are with the slab held still, so by the reduced mass the stretch of a bond to one of its atoms is too low, by up to about half where that atom is much the lighter. The layer is held still too, so the stretch of a heavy atom's bond to one of its light atoms can be several times too low. The layer serves as the surface. Its atoms stay near their places in the lowest arrangement found in which all touch the slab, and none of the slab's moves by over about 1.8 Å. Each energy is taken against that layer alone. Whatever the equation names is added to the whole layer. Whether such a layer would form, or last at a process's temperature, isn't tested here.", "the_layer_alone_in_rev-vdW-DF2": {"copies_by_their_bonds": {"Si to 3 Mo and 2 Si": 6, "Si to 2 Mo and 2 Si": 4, "Si to 3 Mo and 1 Si": 2}, "contacts_of_bonding_length_between_copies": {"Si–Si": 9}}, "known_errors": ["Against 9 binding energies of H, O and small molecules on Ru, Rh and Ir, derived from measurements, the mean absolute error was 0.33 eV (29% of the mean size) in rev-vdW-DF2, 0.49 (43%) in r²SCAN+rVV10, 0.33 (29%) in optB88-vdW and 0.29 (25%) in RPBE. In rev-vdW-DF2, all of them were too strong. RPBE's error is mostly that of NH₃ and two alkanes, which it binds too weakly or not at all. In rev-vdW-DF2, 7 differences between them of over 0.2 eV (0.61 on average) were 25% off, and 100% had the right sign. So rev-vdW-DF2 missed our pass mark (0.2 eV and 25%, with differences under 50% off and 85% right in sign). Trends between faces are barely tested. No measured case had a halogen, a precursor or a large ligand, or was on Mo or a compound.", "In all 26 whole reactions that were checked against tabulated enthalpies (of metal halides, carbonyls and RuO₄), all four methods put the way from the gaseous precursor to the film too far uphill, by a mean 1.6 to 1.9 eV a molecule (47% to 57% of the mean size). Their spread doesn't show this error, and how it's shared among the steps is unknown.", "That check is of clean faces. Among spectators only two values were checked, water's binding among O on Ru and CO's barrier to burning among O on Rh (with 0.44 of a layer, against the measured 0.5), and the mean absolute error was 0.18 eV (20% of the mean size) in rev-vdW-DF2, 0.33 (37%) in r²SCAN+rVV10, 0.18 (21%) in optB88-vdW and 0.27 (30%) in RPBE. These are too few for a pass.", "A lower arrangement may exist. A fragment that is no step's reactant has seldom had such a start.", "Of 161 random states and tops on covered faces, a search twice as long from another seed found one lower by over 0.1 eV for 29 (18%), by 1.12 eV at most, and only a higher one for 25. It found one for 1 of the 2 that had none.", "In 14 random cases with no spin in the narrower cells, VASP's r²SCAN+rVV10 gave the saddles' heights over their two ends within 0.008 eV of this program's on average (1.0% of their mean size), and 0.04 eV at worst."], "search": "The learned potential PET-MAD relaxed 112 starts, and then 96 changes to the lowest. The starts brought the free molecule down onto the layer, and as that could bond its centre to the surface, 72 more were docked. Another learned potential relaxed the lowest again, with more starts. DFT relaxed 6 of the proposed structures. The given state is from one that was taken from the path of a step.", "reaction": "MoO2Cl2(g) → MoO2Cl2*", "its_energy_eV": {"covered": {"rev-vdW-DF2": -2.54, "r²SCAN+rVV10": -2.99, "optB88-vdW": -2.63, "RPBE": -1.01, "range": "1.98 eV, 86% of their mean size (0.45 eV without RPBE)", "signs": "agree"}, "clean": {"rev-vdW-DF2": -2.97, "r²SCAN+rVV10": -3.19, "optB88-vdW": -2.95, "RPBE": -0.97}}, "rise_from_the_clean_face_eV": {"rev-vdW-DF2": 0.43, "r²SCAN+rVV10": 0.2, "optB88-vdW": 0.32, "RPBE": -0.04, "range": "0.47 eV, 190% of their mean size (0.23 eV without RPBE)", "signs": "differ, but only by RPBE's"}, "in_rev-vdW-DF2": {"bonded": "Mo to 4 Si; O to 2 Si; O to 1 Si", "bonded_on_the_clean_face": "Mo to 3 Mo and 3 Si; Cl to 1 Mo (×2); O to 1 Mo and 1 Si (×2)", "bonds_to_the_slab_Å": {"Mo1–Si(l)": [2.51, 2.54, 3.17], "Mo1–Si(s)": [2.64], "O4–Si(l)": [1.74, 1.76], "O5–Si(l)": [1.66]}, "own_bonds_Å": {"Mo1–Cl2": 2.33, "Mo1–Cl3": 2.31, "Mo1–O4": 2.32, "Mo1–O5": 1.95}, "bader_charge_e": -2.48, "bader_charges_e": {"Mo1": 1.36, "Cl2": -0.5, "Cl3": -0.47, "O4": -1.56, "O5": -1.31}, "work_function_eV": {"the_layer_alone": 4.97, "with_it": 5.37}, "structure_Å": "Mo1 0.00 0.00 2.41; Cl2 -0.79 2.02 3.26; Cl3 -1.30 -1.31 3.80; O4 0.90 -2.10 2.00; O5 1.87 0.48 2.66; Si(s) 0.87 0.04 -0.08; Si(l) -1.93 0.36 0.80; Si(l) -0.45 -1.93 0.88; Si(l) 2.94 0.62 1.39; Si(l) 2.22 -2.54 0.95"}, "doubts": ["Some of these results are doubtful; see the notes after them."], "notes_on_the_results": {"doubts": ["In rev-vdW-DF2 1 of 6 starts of MoO2Cl2* didn't stay as they were. The lowest of those became MoO2Cl* + Cl*, 0.16 eV above the given state, which may be short-lived.", "On PET-MAD 12 of 112 starts of MoO2Cl2* on the clean face broke up, so it may split as it lands. Its state is only the lowest that stayed whole."]}, "run_times": ["a search for a fragment's layers with the learned potential PET-MAD (104 atoms): 2,033 s on 16 vCPUs (AMD EPYC).", "anneals by molecular dynamics, and relaxations with a learned potential, and not DFT (84 atoms): 94 s on one shared H100.", "relaxations with a learned potential, and not DFT, 2 runs (84 to 89 atoms): 1 to 30 s each on one shared H100.", "rev-vdW-DF2 relaxation of a slab in our DFT code, 11 runs (84 to 89 atoms): 54 to 346 s each on 16 vCPUs (AMD EPYC, Intel Xeon).", "rev-vdW-DF2 single point on a slab in our DFT code, with a search for lower electronic states, 5 runs (84 to 89 atoms): 22 to 727 s each on 16 vCPUs (AMD EPYC, Intel Xeon).", "a search for a fragment's poses with the learned potential PET-MAD (89 atoms): 903 s on 16 vCPUs (AMD EPYC).", "r²SCAN+rVV10 single point on a slab in our DFT code, with a search for lower electronic states, 2 runs (84 to 89 atoms): 149 to 233 s each on 16 vCPUs (AMD EPYC, Intel Xeon).", "optB88-vdW single point on a slab in our DFT code, with a search for lower electronic states, 2 runs (84 to 89 atoms): 70 to 113 s each on 16 vCPUs (Intel Xeon).", "RPBE single point on a slab in our DFT code, with a search for lower electronic states, 2 runs (84 to 89 atoms): 46 to 61 s each on 16 vCPUs (AMD EPYC, Intel Xeon).", "rev-vdW-DF2 force constants of an adsorbate by finite differences in our DFT code (89 atoms): 675 s on 16 vCPUs (Intel Xeon)."]}